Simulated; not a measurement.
{"formula": "MgSiO3", "space_group": "P2_1/c", "property": "surface energy and band edges", "of": {"face": "(1 0 0)", "terminations": ["half a plane of Mg, with O at 1.02 Å beneath it as cut", "half a plane of Mg, with O at 1.09 Å beneath it as cut"]}, "method": {"name": "r²SCAN on a slab, with HSE06 for the band edges that are marked so", "program": "dft", "known_error": "In our tests on ten faces, ionisation energies were on average 0.4 eV off in HSE06 and 0.8 in r²SCAN, and up to 1.1 and 1.7 too low (MgO), and seven faces' affinities 0.3 and 0.4 eV off on average, and up to 0.9 and 1.2; the surface energy is untested."}, "notes": ["The band edges are the crystal's own, and leave out the face's states in the gap, which either side may hold.", "The cut leaves half of one plane on each side, and a face that ends in a whole plane can have very different values.", "The cut breaks 26.4 Mg–O (1.99 to 2.39 Å) bonds per nm², for the two new faces together.", "The slab's two sides differ, so its energy and stress are their means, and any pair of numbers is in the order of the terminations.", "The slab is bare and stoichiometric. A learned potential (PET-OMat) chose its cut and starting positions, from which r²SCAN relaxed it, with its middle held. A reconstruction may have been missed.", "The remaining notes are on the crystal's structure and ground state.", "The gap in r²SCAN is typically 20 to 30% too narrow, by our tests."], "caution": "Some of these results are doubtful; see the notes after them.", "values": {"mean_surface_energy_J_per_m2": 1.73, "ionisation_energy_eV": [5.87, 5.57], "electron_affinity_eV": [0.23, -0.08], "ionisation_energy_hse06_eV": [6.72, 6.4], "electron_affinity_hse06_eV": [-0.01, -0.33], "filled_surface_states_above_valence_top_eV": 0.58, "empty_surface_states_below_conduction_bottom_eV": 0.87, "mean_tensile_surface_stress_averaged_over_directions_N_per_m": -2.4, "outer_atoms_move_out_from_slab_middle_A": [{"Mg": {"least": -1.07, "greatest": -0.5}}, {"Mg": {"least": -1.13, "greatest": -0.46}}]}, "structure": {"cell": {"a": 9.375, "b": 8.81, "c": 5.166, "beta": 103.28}, "sites": [["Mg", "4e", 0.2441, 0.0127, 0.4574], ["Mg", "4e", 0.2489, 0.6536, 0.4652], ["Si", "4e", 0.0536, 0.1629, 0.825], ["Si", "4e", 0.4567, 0.159, 0.2527], ["O", "4e", 0.1057, 0.193, 0.1542], ["O", "4e", 0.1239, 0.6604, 0.7474], ["O", "4e", 0.1344, 0.0176, 0.7447], ["O", "4e", 0.3665, 0.6604, 0.1797], ["O", "4e", 0.3769, 0.5009, 0.6979], ["O", "4e", 0.3938, 0.2185, 0.5114]], "relaxed_in": "r²SCAN", "starting_structure": "a measured one from the Crystallography Open Database", "slab": {"atoms": 120, "thickness_A": 27.4, "surface_cell": {"a": 5.17, "b": 8.81, "gamma": 90.0}}}, "ground_state": {"method": "r²SCAN", "program": "dft", "energy_above_hull_meV_per_atom": 0, "magnetic_order": "none"}, "notes_on_the_results": {"notes": ["Relaxing moves Mg atoms by up to 1.3 Å, so the values are of a face that has rearranged, and may no longer end as it was cut.", "The lowest of the face's empty states lies only 0.79 eV under the lower of the two vacuum levels. If it's on that side, it may reach well outside the face.", "Another cut of this face, which the learned potential puts about as low or lower, wasn't calculated to the end or failed a check."]}, "run_times": {"this_property": ["The learned potential PET-OMat, first guess at the structure, which DFT may not use (40 atoms): 11 s on 4 vCPUs (AMD EPYC).", "The learned potential PET-OMat, screening and relaxations of candidate slabs, 4 runs: from 2.5 min (at most 128 atoms, 1 face) to 13 min (at most 128 atoms, 12 faces) on 16 vCPUs, summing to 26 min.", "r²SCAN relaxation in a fixed cell, 6 runs (8 k-points, cell with vacuum): from 2.5 min (80 atoms, 6 steps) to 12 min (120 atoms, 7 steps) on 16 vCPUs (AMD EPYC), summing to 34 min.", "r²SCAN single point, 17 runs: from 7 s (40 atoms, 32 k-points) to 53 min (120 atoms, 77 k-points, cell with vacuum) on 16 vCPUs, summing to 88 min.", "r²SCAN single point with band energies, 3 runs (120 atoms, cell with vacuum): from 3.2 min (8 k-points, bands at 22 k-points) to 12 min (12 k-points, bands at 29 k-points) on 16 vCPUs (AMD EPYC), summing to 20 min.", "r²SCAN single point with band energies, 2 runs (40 atoms, bands at 1 k-point): 15 s (20 k-points) and 17 s (16 k-points) on 4 vCPUs (AMD EPYC).", "HSE06 single point, 4 runs: from 58 s (40 atoms, 16 k-points) to 17 min (80 atoms, 6 k-points, cell with vacuum) on 16 vCPUs (AMD EPYC), summing to 43 min.", "Together these used 56 vCPU-hours.", "These runs were for 4 cuts of its faces together."]}}